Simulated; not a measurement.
{"formula": "Ca2AsN3", "space_group": "Cmce", "property": "refractive index and optical absorption", "method": {"name": "r²SCAN by independent particles, moved to HSE06's gap, without excitons, local fields, phonons or spin–orbit coupling", "program": "dft", "known_error": "In our tests on 54 crystals with direct gaps over 1.2 eV, it missed the refractive index measured below the gap by 3% on average, while Abbe numbers were about a quarter too high, and absorption near the edge was often only half the measured."}, "notes": ["Coordinates of k are in the reciprocal axes of the conventional cell.", "The remaining notes are on the crystal's structure and ground state.", "The gap in r²SCAN is typically 20 to 30% too narrow, by our tests."], "structure": {"cell": {"a": 5.425, "b": 10.649, "c": 11.412}, "sites": [["Ca", "8f", 0, 0.0419, 0.1443], ["Ca", "8f", 0, 0.1355, 0.5738], ["As", "8f", 0, 0.2464, 0.3387], ["N", "8e", 0.25, 0.3092, 0.25], ["N", "8f", 0, 0.0815, 0.3582], ["N", "8f", 0, 0.1558, 0.9646]], "relaxed_in": "r²SCAN", "starting_structure": "a guess, made by putting other elements into another crystal's structure, and relaxing or resizing it with learned potentials"}, "values": {"refractive_index_at_long_wavelengths": 2.21, "electronic_permittivity": 4.88, "refractive_index_at_589_nm": 2.28, "refractive_index_at_589_nm_by_polarisation": {"along a": 2.21, "along b": 2.33, "along c": 2.3}, "birefringence_at_long_wavelengths": 0.108, "birefringence_at_589_nm": 0.115, "abbe_number": 25, "onset_of_direct_absorption_at_1_per_μm_eV": 4.22, "onset_above_band_gap_eV": 0.21, "onset_of_direct_absorption_at_10_per_μm_eV": 4.83, "direct_absorption_at_589_nm_per_μm": 0, "efficiency_of_an_ideal_solar_cell_0.5_μm_thick_by_direct_absorption_percent": 0.0}, "ground_state": {"method": "r²SCAN", "program": "dft", "energy_above_hull_meV_per_atom": 0, "magnetic_order": "none"}, "notes_on_the_results": {"notes": ["Every transition is moved up by 0.82 eV, which makes the least direct gap 4.02 eV, as in HSE06. That is also its band gap.", "The transition across r²SCAN's least direct gap, at the zone-boundary point k = (0, 1, 0), is forbidden or nearly so: its Kane energy 2|p|²/m is under 0.01 eV. The first transition at that point whose mean Kane energy is 1 eV or more lies 0.77 eV higher.", "Some polarisation reaches 1 per μm at 4.15 eV, and at 4.58 eV all of them do, a spread of 0.43 eV. By axis, it is first reached at 4.15 eV along a, 4.58 eV along b and 4.23 eV along c.", "Up to 11 eV, the mean ε₂, smoothed by 0.1 eV, has peaks of 8.0 at 6.5 eV and 5.7 at 9.2 eV.", "The onsets share the error of HSE06's gap. In our tests on crystals other than halides to which it gave 4 to 6 eV, HSE06 missed 14 measured band gaps by 0.4 eV on average, nearly always too narrow, and 28 edges of absorption by as much, either way."]}, "run_times": {"this_property": ["HSE06 single point with band energies (24 atoms, 24 k-points, bands at 3 k-points): 26 s on 16 vCPUs (AMD EPYC).", "r²SCAN single point with independent-particle optics (24 atoms, 75 k-points, 212 bands, k·p interpolation between the k-points): 2.4 min on 4 vCPUs (AMD EPYC).", "r²SCAN single point with independent-particle optics (24 atoms, 75 k-points, 1 k-point for the optics, 78 empty bands): 33 s on 4 vCPUs (AMD EPYC).", "Together these used 19 vCPU-minutes."]}}